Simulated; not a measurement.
{"formula": "GeSb2Se4", "space_group": "R-3m", "property": "point defect", "of": {"defect": "Se vacancy", "site": ["Se", "6c", 0, 0, 0.1302]}, "method": {"name": "r²SCAN+rVV10 supercell at one k-point, searched from several starting structures in PBEsol, corrected for its size, and set against HSE06's band edges", "program": "VASP 6.6.1, with our DFT code for the band edges and the permittivity, and pydefect 0.10.1 for the correction", "known_error": "Seven anion vacancies' levels were 0.6 eV from measured ones on average; formation energies were 0.5 eV off for Schottky and Frenkel pairs, nearly all in halides, and a like calculation of neutral oxygen vacancies was 0.8 eV off."}, "caution": "Some of these results are doubtful; see the notes after them.", "structure": {"cell": {"a": 4.009, "c": 38.682}, "sites": [["Ge", "3a", 0, 0, 0], ["Sb", "6c", 0, 0, 0.4236], ["Se", "6c", 0, 0, 0.1302], ["Se", "6c", 0, 0, 0.2923]], "relaxed_in": "r²SCAN+rVV10", "starting_structure": "a calculated one from the Open Quantum Materials Database"}, "values": {"host_band_gap_eV": 0.41, "stable_charges": [2, 0], "further_charges_may_be_stable": true, "transition_levels": [{"charges": "+2/0", "above_valence_band_eV": 0.25, "below_conduction_band_eV": 0.16}], "formation_energy_with_fermi_level_at_valence_band_top_eV": {"+2": 0.23, "0": 0.73}, "formation_energy_with_fermi_level_in_mid_gap_eV": 0.64, "growth_for_these_energies": {"favours_the_defect": "most", "chemical_potentials_from_elements_at_0_K_eV": {"Se": -0.48}, "in_equilibrium_with": ["the phases into which the crystal would decompose, in its place", "elemental Sb", "solid Sb₂Se₃ from the Materials Project"]}, "opposite_growth": {"chemical_potentials_from_elements_at_0_K_eV": {"Se": -0.42}, "in_equilibrium_with": ["the phases into which the crystal would decompose, in its place", "solid GeSe from Alexandria", "solid GeSe₂ from the Materials Project"], "adds_to_formation_energy_eV": 0.06}}, "ground_state": {"method": "r²SCAN+rVV10", "program": "our DFT code", "energy_above_hull_meV_per_atom": 30, "magnetic_order": "none"}, "notes_on_the_results": {"notes": ["Charges from +2 to 0 were calculated, in a supercell of 49 atoms whose images lie 10.6 Å apart. There, at one mean-value k-point, away from Γ, VASP relaxed eight defect structures with PBEsol, and then, with r²SCAN+rVV10, the best at each charge that the defect held. A relaxation stops, often at its first step in the second functional, once it is predicted to gain under 4 meV more in the first or 8 meV in the second, and that gain is counted. One that runs out of steps may have up to 50 meV left. The size correction (after Kumagai and Oba) uses a static permittivity taken as 23 to over 200 by axis. In our DFT code's perturbation theory with r²SCAN a polar vibration is imaginary, at 23i cm⁻¹, perhaps only for want of k-points, and that vibration is taken as real and very soft. That functional gives this crystal a direct gap of only 0.29 eV, so the permittivity is a rough one, from a coarse k-mesh that avoids the points of high symmetry. Of two sites it is on the one that is lowest at a charge of +2, by 0.19 eV in PBEsol. Its other charges were started only there, and on another site its levels may differ.", "Aligned by the mean electrostatic potential, HSE06's valence-band top lies 0.07 eV below r²SCAN+rVV10's, and its conduction-band bottom 0.07 eV above r²SCAN+rVV10's, whose gap is 0.27 eV with the supercell's settings. These values leave out spin–orbit coupling, which narrows the ground state's gap by 0.08 eV. Unless it is said below, a deep level stays put while those edges move, so its depth changes by that edge's shift.", "The level (+2/0) takes more than one electron at once (negative U), and there the charge +1 lies 0.16 eV higher by a hydrogen-like estimate.", "At a charge of +2, its 3 nearest Sb (at first 2.78 Å away) move about 0.05 Å outwards. At a charge of 0, its 3 nearest Sb (at first 2.78 Å away) move by up to 0.1 Å outwards and 0.3 Å inwards.", "These energies put the crystal 30 meV per atom above its competing phases of other formulas, which is within the functional's error, so it is taken as level with them, which narrows the chemical potentials' range or fixes them.", "No run was made at a negative charge, since the search stops where PBEsol shows no level of the defect's own for more electrons, so such a state isn't ruled out. That near the valence-band top, and at so high a charge, (+2/0) may not lie in the gap at all, given the error of the correction for the cell's size.", "The remaining notes are on the crystal's structure and ground state.", "In r²SCAN+rVV10, a gap as narrow as this crystal's is often half the real one, or less."]}, "run_times": {"this_property": ["Our DFT code, r²SCAN single point, 2 runs (7 atoms): 5 s (64 k-points) and 7 s (256 k-points) on 4 vCPUs (AMD EPYC).", "Our DFT code, r²SCAN single point with band energies, 3 runs (7 atoms, 128 k-points): from 5 s (bands at 3 k-points) to 12 s (bands at 89 k-points) on 4 vCPUs, summing to 23 s.", "Our DFT code, HSE06 single point with band energies, 2 runs (7 atoms, 100 k-points): 28 min (bands at 3 k-points) and 29 min (bands at 5 k-points) on 16 vCPUs (AMD EPYC).", "Our DFT code, r²SCAN single point with band energies (7 atoms, 98 k-points, bands at 4 k-points): 7 s on 4 vCPUs (AMD EPYC).", "Our DFT code, r²SCAN DFPT permittivity and Born charges with their ground state (7 atoms, 64 k-points): 9.3 min on 4 vCPUs (AMD EPYC).", "Our DFT code, r²SCAN DFPT Γ-point phonons with their ground state (7 atoms, 64 k-points): 5.1 min on 16 vCPUs (AMD EPYC).", "pydefect, finite-size charge corrections, 7 runs: 2 to 3 s each on 4 vCPUs, summing to 17 s.", "Its runs, timed or not, include those on the perfect crystal, and any on an element, but not those behind its hull of competing phases."]}}